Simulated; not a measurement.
{"material": "amorphous SiO₂/largely crystalline HfO₂ with an oxide layer of 75% Sc and 25% In", "family": "dipole layers between amorphous silica and largely crystalline hafnia", "design": {"dopant": "Sc", "codopant": "In", "share": 25}, "added_cations_1e14_per_cm2": {"In": 1.81, "Sc": 5.44}, "method": "Learned potentials made this structure. NEP89 quenched the two films, and PET-MAD relaxed them, and then, with every mass set to 25 u, melted the middle of the stack at 5000 K, held it at 3200 K for 4.5 ps, cooled it to 1400 K in 9 ps and then to 100 K, and relaxed it. r²SCAN at 500 eV (PAW, Γ point, dipole correction) then relaxed it for up to 12 steps, towards 0.12 eV/Å. Atoms tagged 0 stayed where the potentials put them, and those tagged 2 moved as one body. The undoped stacks' and crystalline oxides' values were calculated beforehand in the DFT code, with the same PAW files. A threshold shift is the vacuum step of a blank, which is the same stack with a layer of HfO₂, less this stack's.", "check_against_measurements": "This method missed its check: for six elements, differences between mean shifts were 0.32 V off, where 0.25 was allowed and predicting no change gives 0.44. That supports a large change's direction, and not its size. The other quantities are unchecked. No measured shift was compared for In. Measured with Sc alone, in other stacks: −0.05 V for a whole film of its oxide, with fixed charge taken out (Adachi et al., ECS Transactions 11(4), 157, 2007).", "limits": "There is no silicon channel, gate metal or fixed charge, and the layer was put at the interface by hand. The potentials have no explicit long-range electrostatics. PET-MAD's energies favour large dipoles more than r²SCAN's do, so it probably exaggerates differences between layers. The slab's free faces can set its gap. The melt's height is fixed by an assumed volume for each oxide, which the added thickness mostly repeats.", "note": "This is one small glass. Its step scatters from glass to glass by 0.6 to 1.2 V, depending on the layer, so only the mean of many is a prediction. A state's shares are as the DFT code divides it among the atoms, and another division would give other shares.", "zero_of_the_shifts": "The blank only adds HfO₂ to HfO₂, which should shift nothing, yet its vacuum step lies 0.26 ± 0.05 V from that of the stack with no layer, for an unknown cause. So the zero of these shifts is unsure by about that much, and those from the blank were mostly more negative than the measured ones. This layer's mean shift is negative from the blank and positive from the stack with no layer, so the calculation doesn't show which way it moves a threshold.", "threshold_shift_of_all_cells_V": {"mean": -0.006, "standard_error": 0.071, "cells": 124, "mean_from_the_stack_with_no_layer": 0.261}, "r2SCAN": {"vacuum_step_hafnia_less_silica_eV": -1.129, "slab_gap_eV": 3.266, "highest_filled_state_shares": {"Si": 0.0, "O": 0.95, "Hf": 0.02, "Sc": 0.02, "In": 0.01}, "lowest_empty_state_shares": {"Si": 0.02, "O": 0.52, "Hf": 0.01, "Sc": 0.05, "In": 0.39}, "threshold_shift_V": -0.893, "largest_force_left_eV_per_angstrom": 1.059, "dopants": {"In": {"effective_coordination_number": 4.06, "oxygen_bond_angstrom": 2.122, "share_of_its_oxygens_on_Si": 0.25, "share_of_its_oxygens_on_Hf": 0.5}, "Sc": {"effective_coordination_number": 5.07, "oxygen_bond_angstrom": 2.082, "share_of_its_oxygens_on_Si": 0.27, "share_of_its_oxygens_on_Hf": 0.59}}, "Si_O_Si_bridges": 44, "oxygens_on_one_Si": 8, "O_O_bonds": 0}, "structure_from_the_learned_potentials": {"cell_angstrom": [10.5, 10.5, 29.0], "elements": "Si O Si O Si O Si Si O O O Si O Si O O O Si O O O O Si O Si O O O O Si O O O O O O Si Si Si Si Si O O O O O Si O O O O O O O O O Si O O O Si Si O O O Si O Si O O Si Si O O Hf Hf O O Hf O Hf O O O O Hf Hf O Hf O Hf O O Hf O O O O O Hf O Hf O O O O Hf O O O O Hf O O Hf O O Hf Hf O O Hf O Hf Hf O Hf O O O Hf O O O Hf O O O O O O Hf Hf O O Sc O O O Sc O Sc O In Sc O O O Sc O O Sc O In", "tags": "01010000111111011111110110011001001011101000011110000010000101001101001012122112212112211222111221112121111122121111221112221212122122122212122211111111111111111111", "positions_angstrom": [[3.743, 9.258, 7.379], [5.715, 4.375, 13.657], [0.996, 9.025, 6.537], [4.869, 3.702, 11.275], [5.669, 6.847, 7.545], [3.729, 0.395, 7.592], [1.188, 6.043, 6.218], [9.689, 3.949, 5.987], [7.219, 7.228, 13.911], [10.025, 3.653, 14.182], [6.652, 10.369, 17.948], [8.748, 1.054, 9.416], [1.315, 4.897, 16.256], [1.332, 3.809, 10.908], [6.398, 7.084, 8.97], [7.616, 6.723, 11.283], [4.295, 6.476, 14.585], [7.976, 3.484, 11.056], [0.217, 4.403, 9.916], [9.134, 10.208, 10.281], [3.07, 1.249, 15.349], [3.683, 1.528, 10.718], [3.985, 4.706, 6.339], [9.054, 8.494, 12.342], [5.568, 3.146, 12.63], [5.349, 4.508, 5.414], [6.988, 3.467, 7.247], [8.841, 2.323, 10.377], [1.862, 10.421, 10.209], [10.188, 5.199, 8.652], [9.614, 4.097, 7.614], [7.014, 2.697, 12.093], [8.946, 6.193, 8.937], [3.477, 3.138, 6.578], [1.082, 4.672, 12.281], [4.702, 2.614, 8.66], [4.99, 5.025, 14.949], [8.295, 7.086, 12.705], [4.032, 2.97, 10.103], [4.295, 1.884, 7.275], [3.826, 0.815, 13.962], [2.595, 9.152, 6.23], [4.532, 5.652, 7.59], [8.241, 4.316, 5.281], [0.747, 9.041, 8.148], [2.705, 3.92, 10.033], [10.097, 4.695, 13.011], [0.339, 10.125, 12.492], [9.592, 6.254, 13.357], [8.18, 1.117, 6.243], [0.695, 7.567, 5.871], [9.844, 1.242, 8.252], [0.072, 10.287, 6.049], [0.232, 5.026, 5.4], [0.639, 8.316, 10.534], [2.716, 5.594, 5.814], [6.854, 4.629, 6.096], [5.634, 1.477, 6.463], [7.288, 1.22, 8.654], [2.72, 0.494, 12.815], [9.772, 1.103, 6.601], [10.055, 9.326, 11.315], [5.046, 8.304, 7.042], [3.22, 8.6, 8.772], [7.245, 4.523, 10.005], [7.527, 6.131, 9.769], [6.85, 6.189, 6.606], [1.701, 9.017, 9.439], [0.929, 5.877, 7.829], [10.278, 2.436, 5.803], [2.285, 0.996, 11.334], [7.044, 1.832, 7.158], [1.829, 8.367, 15.286], [3.07, 3.143, 21.706], [5.4, 1.488, 18.507], [1.821, 6.635, 23.292], [5.924, 4.889, 23.716], [6.873, 4.857, 19.76], [2.798, 10.119, 19.59], [0.674, 4.886, 23.719], [1.821, 3.137, 23.292], [4.203, 1.374, 20.107], [8.319, 3.136, 21.707], [6.894, 1.434, 19.928], [6.527, 3.091, 18.027], [9.733, 8.385, 22.188], [7.071, 3.137, 23.293], [0.489, 1.792, 16.279], [2.704, 3.252, 19.645], [0.676, 8.386, 23.713], [4.483, 8.389, 22.188], [5.598, 10.139, 21.903], [4.196, 4.842, 20.029], [5.417, 4.843, 18.22], [9.347, 10.168, 18.028], [0.676, 1.388, 23.715], [8.318, 6.64, 21.706], [9.471, 1.369, 20.046], [1.22, 2.231, 11.325], [5.524, 8.576, 18.138], [3.117, 4.891, 23.664], [7.905, 6.653, 19.626], [0.347, 6.634, 21.903], [8.971, 4.388, 11.901], [9.147, 6.958, 18.032], [1.642, 8.407, 19.826], [8.041, 10.244, 19.661], [6.958, 8.534, 19.742], [0.349, 3.138, 21.902], [3.067, 10.136, 21.705], [9.477, 8.476, 20.085], [9.734, 4.885, 22.189], [1.282, 3.229, 18.158], [1.601, 4.998, 19.791], [0.227, 1.405, 18.273], [1.46, 10.027, 17.841], [8.368, 1.391, 23.664], [1.82, 10.136, 23.29], [0.128, 8.446, 18.429], [1.703, 1.343, 19.722], [6.745, 8.38, 16.295], [9.734, 1.388, 22.189], [5.925, 1.387, 23.718], [7.069, 6.638, 23.291], [8.046, 3.179, 19.555], [3.118, 8.387, 23.663], [2.736, 6.581, 19.541], [3.118, 1.389, 23.658], [4.206, 8.375, 19.814], [8.365, 4.888, 23.661], [4.483, 4.889, 22.189], [9.282, 2.897, 17.975], [8.369, 8.388, 23.664], [8.318, 10.139, 21.707], [0.04, 5.022, 17.909], [5.597, 3.138, 21.904], [3.068, 6.638, 21.706], [5.926, 8.39, 23.715], [9.391, 4.917, 19.856], [0.345, 10.136, 21.902], [8.177, 1.191, 15.502], [4.486, 1.387, 22.187], [7.072, 10.138, 23.293], [5.597, 6.64, 21.901], [3.707, 4.224, 15.484], [8.101, 10.021, 16.341], [1.246, 6.824, 17.892], [4.492, 9.897, 14.433], [6.083, 5.252, 16.141], [9.271, 2.808, 15.782], [6.295, 6.691, 18.282], [5.363, 8.138, 14.846], [4.145, 8.229, 16.586], [0.21, 8.939, 14.164], [2.261, 3.068, 16.286], [4.087, 10.384, 17.982], [4.859, 1.918, 13.402], [3.689, 5.978, 17.835], [2.925, 9.805, 16.241], [3.928, 2.993, 18.005], [9.066, 4.929, 16.485], [2.659, 6.409, 16.123], [9.352, 8.539, 15.62], [8.059, 6.652, 15.974]]}, "structure_after_r2SCAN": {"cell_angstrom": [10.5, 10.5, 29.0], "elements": "Si O Si O Si O Si Si O O O Si O Si O O O Si O O O O Si O Si O O O O Si O O O O O O Si Si Si Si Si O O O O O Si O O O O O O O O O Si O O O Si Si O O O Si O Si O O Si Si O O Hf Hf O O Hf O Hf O O O O Hf Hf O Hf O Hf O O Hf O O O O O Hf O Hf O O O O Hf O O O O Hf O O Hf O O Hf Hf O O Hf O Hf Hf O Hf O O O Hf O O O Hf O O O O O O Hf Hf O O Sc O O O Sc O Sc O In Sc O O O Sc O O Sc O In", "tags": "01010000111111011111110110011001001011101000011110000010000101001101001012122112212112211222111221112121111122121111221112221212122122122212122211111111111111111111", "positions_angstrom": [[3.743, 9.258, 7.379], [5.7, 4.859, 13.398], [0.996, 9.025, 6.537], [4.908, 3.921, 11.073], [5.669, 6.847, 7.545], [3.729, 0.395, 7.592], [1.188, 6.043, 6.218], [9.689, 3.949, 5.987], [7.442, 7.597, 13.876], [10.763, 4.089, 14.332], [7.002, 11.04, 17.795], [8.735, 1.103, 9.409], [1.443, 5.72, 16.086], [1.385, 3.929, 10.829], [6.398, 7.084, 8.97], [7.82, 7.024, 11.242], [4.433, 7.026, 14.446], [8.105, 3.55, 11.193], [0.146, 4.419, 9.936], [9.101, 10.225, 10.211], [3.066, 1.743, 15.208], [3.59, 1.69, 10.794], [3.985, 4.706, 6.339], [9.343, 8.746, 12.409], [5.552, 3.535, 12.502], [5.349, 4.508, 5.414], [6.988, 3.467, 7.247], [8.805, 2.343, 10.41], [1.936, 10.558, 10.081], [10.188, 5.199, 8.652], [9.614, 4.097, 7.614], [6.983, 2.903, 12.151], [8.946, 6.193, 8.937], [3.477, 3.138, 6.578], [1.268, 4.934, 12.112], [4.702, 2.614, 8.66], [4.98, 5.484, 14.727], [8.499, 7.365, 12.678], [4.013, 3.045, 10.06], [4.295, 1.884, 7.275], [3.846, 1.248, 13.87], [2.595, 9.152, 6.23], [4.532, 5.652, 7.59], [8.241, 4.316, 5.281], [0.747, 9.041, 8.148], [2.69, 3.995, 9.868], [10.374, 4.914, 12.992], [0.504, 10.563, 12.164], [9.72, 6.394, 13.209], [8.18, 1.117, 6.243], [0.695, 7.567, 5.871], [9.844, 1.242, 8.252], [0.072, 10.287, 6.049], [0.232, 5.026, 5.4], [0.742, 8.446, 10.556], [2.716, 5.594, 5.814], [6.854, 4.629, 6.096], [5.634, 1.477, 6.463], [7.288, 1.22, 8.654], [2.69, 0.714, 12.86], [9.772, 1.103, 6.601], [10.16, 9.514, 11.229], [5.046, 8.304, 7.042], [3.22, 8.6, 8.772], [7.405, 4.681, 10.239], [7.587, 6.252, 9.828], [6.85, 6.189, 6.606], [1.744, 9.11, 9.411], [0.929, 5.877, 7.829], [10.278, 2.436, 5.803], [2.152, 1.082, 11.344], [7.044, 1.832, 7.158], [2.101, 9.014, 15.205], [3.361, 3.865, 21.519], [5.776, 2.189, 18.337], [2.112, 7.357, 23.106], [6.216, 5.612, 23.53], [7.153, 5.574, 19.582], [3.135, 10.845, 19.427], [0.966, 5.608, 23.532], [2.113, 3.859, 23.106], [4.53, 2.05, 19.915], [8.61, 3.859, 21.52], [7.22, 2.137, 19.776], [6.99, 3.759, 17.835], [10.024, 9.107, 22.002], [7.362, 3.86, 23.106], [0.443, 2.321, 16.107], [3.041, 3.939, 19.382], [0.968, 9.108, 23.526], [4.775, 9.111, 22.001], [5.89, 10.861, 21.716], [4.454, 5.603, 19.872], [5.728, 5.483, 17.996], [9.661, 10.841, 17.856], [0.968, 2.11, 23.529], [8.61, 7.362, 21.519], [9.784, 2.071, 19.838], [1.182, 2.396, 11.31], [5.869, 9.255, 17.969], [3.409, 5.613, 23.478], [8.229, 7.328, 19.437], [0.638, 7.356, 21.716], [9.188, 4.178, 12.184], [9.548, 7.642, 17.857], [1.957, 9.139, 19.71], [8.36, 10.934, 19.48], [7.256, 9.194, 19.554], [0.64, 3.86, 21.716], [3.359, 10.859, 21.518], [9.765, 9.185, 19.91], [10.025, 5.608, 22.003], [1.721, 3.818, 17.748], [1.859, 5.643, 19.466], [0.545, 2.115, 18.098], [1.788, 10.738, 17.709], [8.66, 2.113, 23.477], [2.111, 10.858, 23.103], [0.477, 9.174, 18.309], [2.031, 2.072, 19.541], [7.031, 9.134, 16.064], [10.025, 2.11, 22.002], [6.217, 2.11, 23.531], [7.361, 7.36, 23.105], [8.36, 3.906, 19.4], [3.41, 9.11, 23.476], [3.057, 7.258, 19.362], [3.409, 2.111, 23.471], [4.516, 9.051, 19.603], [8.656, 5.611, 23.474], [4.775, 5.611, 22.002], [9.709, 3.733, 17.878], [8.66, 9.11, 23.478], [8.609, 10.861, 21.52], [0.348, 5.726, 17.753], [5.889, 3.86, 21.717], [3.36, 7.36, 21.519], [6.218, 9.112, 23.529], [9.674, 5.673, 19.724], [0.636, 10.859, 21.716], [8.181, 2.0, 15.418], [4.777, 2.11, 22.0], [7.363, 10.86, 23.107], [5.889, 7.362, 21.715], [3.646, 4.675, 15.102], [8.383, 10.79, 16.153], [1.624, 7.58, 17.763], [4.662, 10.445, 14.367], [6.051, 5.624, 15.936], [9.295, 3.533, 15.768], [6.733, 7.361, 17.924], [5.552, 8.667, 14.751], [4.439, 8.818, 16.477], [0.598, 9.692, 14.035], [2.022, 3.745, 15.682], [4.446, 11.06, 17.806], [4.768, 2.386, 13.276], [3.987, 6.61, 17.656], [3.226, 10.441, 16.189], [4.453, 3.77, 17.945], [9.202, 5.621, 16.311], [2.865, 7.134, 16.01], [9.631, 9.327, 15.379], [8.373, 7.431, 15.893]]}, "run_times": ["melt and quench of 2 cells with the learned potential PET-MAD, 64 runs (164 atoms): 2,433 to 5,319 s each on 4 vCPUs (AMD EPYC, Intel Xeon).", "r²SCAN relaxation, 126 runs (164 atoms): 102 to 1,076 s each on 16 vCPUs (AMD EPYC, Intel Xeon).", "HSE06 single point, 4 runs (164 atoms): 652 to 1,494 s each on 16 vCPUs (AMD EPYC, Intel Xeon)."]}